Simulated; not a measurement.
{"formula": "Ru5InSi4", "space_group": "P4/mmm", "property": "Bader charges", "method": {"name": "r²SCAN, with Bader's analysis of the density", "program": "our DFT code", "known_error": "In our tests on over 100 crystals, our DFT code's and VASP's mean charges of an element differed by 0.01 e in the median, and by about 0.3 e at most, in perchlorates, where our DFT code's match a calculation with all the electrons."}, "notes": ["Sites are numbered by element in the order of the structure's list, and are given only where an element's atoms differ by 0.05 e or more.", "A Bader charge is not an oxidation state: in a salt it's usually smaller, and in an alloy it also counts how the atoms share the space.", "Our own script averages the atoms' charges, and gives any maximum of the density on a bond between two like atoms of a non-metal or metalloid to those atoms.", "Electrons between the atoms, as in an electride, count as an atom's unless the density has a maximum there."], "structure": {"cell": {"a": 2.927, "c": 15.39}, "sites": [["Ru", "1a", 0, 0, 0], ["Ru", "2g", 0, 0, 0.1867], ["Ru", "2g", 0, 0, 0.3716], ["In", "1d", 0.5, 0.5, 0.5], ["Si", "2h", 0.5, 0.5, 0.0956], ["Si", "2h", 0.5, 0.5, 0.2881]], "relaxed_in": "r²SCAN", "starting_structure": "a calculated one from the Alexandria database"}, "values": {"mean_charges_e": {"Ru": -0.78, "In": 0.47, "Si": 0.86}, "charges_of_unlike_sites_e": {"Ru1": -0.72, "Ru2": -0.74, "Ru3": -0.85, "Si1": 0.82, "Si2": 0.89}, "mean_basin_volumes_Å3": {"Ru": 15.7, "In": 15.6, "Si": 9.5}}, "ground_state": {"method": "r²SCAN", "program": "our DFT code", "energy_above_hull_meV_per_atom": 5, "magnetic_order": "none"}, "run_times": {"this_property": ["Our DFT code, r²SCAN single point with Bader charges (10 atoms, 676 k-points): 27 s on 4 vCPUs (AMD EPYC)."]}}